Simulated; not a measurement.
{"formula": "Na2CdSe2", "space_group": "P3m1", "property": "electric field gradients and quadrupole couplings", "method": {"name": "r²SCAN+rVV10", "program": "dft", "known_error": "In our tests on 74 crystals, 83 quadrupole couplings of various elements lay typically 10% from the measured ones, and within 25% four times in five, though small ones can be far off."}, "notes": ["The gradients are for atoms at rest. Vzz is the tensor's principal value of largest size. A coupling is the size of eQVzz/h, for the isotope's tabulated quadrupole moment Q (Stone, IAEA, INDC(NDS)-0833, 2021). A site's number counts its element's sites in the structure's order."], "caution": "The crystal's structure or ground state is in some doubt; see the notes after the results.", "structure": {"cell": {"a": 4.51, "c": 6.975}, "sites": [["Na", "1a", 0, 0, 0], ["Na", "1b", "1/3", "2/3", 0.3183], ["Cd", "1c", "2/3", "1/3", 0.72], ["Se", "1a", 0, 0, 0.5828], ["Se", "1c", "2/3", "1/3", 0.102]], "relaxed_in": "r²SCAN+rVV10", "starting_structure": "a calculated one, made by putting other elements into a structure from the Materials Project or the Crystallography Open Database and relaxing it with the learned potential PET-OMat"}, "values": {"sites": {"Na1": {"Vzz_1e21_V_per_m2": 0.89, "asymmetry": 0.0, "Vzz_axis": "along c (towards a neighbouring Se)", "isotope": "23Na", "quadrupole_coupling_size_MHz": 2.23, "highest_NQR_line_MHz": 1.11}, "Na2": {"Vzz_1e21_V_per_m2": 0.27, "asymmetry": 0.0, "Vzz_axis": "along c", "isotope": "23Na", "quadrupole_coupling_size_MHz": 0.688, "highest_NQR_line_MHz": 0.344}, "Cd": {"Vzz_1e21_V_per_m2": -4.84, "asymmetry": 0.0}, "Se1": {"Vzz_1e21_V_per_m2": -16.2, "asymmetry": 0.0}, "Se2": {"Vzz_1e21_V_per_m2": 21.5, "asymmetry": 0.0}}}, "ground_state": {"method": "r²SCAN+rVV10", "program": "dft", "energy_above_hull_meV_per_atom": 32, "magnetic_order": "none"}, "notes_on_the_results": {"notes": ["The remaining notes are on the crystal's structure and ground state.", "At its size, the gap in r²SCAN+rVV10 is typically 20 to 40% too narrow, by our tests, and can be under half the real one."]}, "run_times": {"this_property": ["r²SCAN+rVV10 single point with electric field gradients (5 atoms, 384 k-points): 17 s on 4 vCPUs (Intel Xeon)."]}}